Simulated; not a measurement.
{"step": "Si2H6* → 2 SiH3*", "covered_by": "N(CH3)2*, 5 in the cell, or 3.7 a nm²", "face": "C54-TiSi₂(111)", "about": "Part of a network of reactions for the thermal atomic layer deposition of TiSi2 on itself. The slab was cut from the crystal at rev-vdW-DF2's lattice (a = 4.805, b = 8.267, c = 8.541 Å), and is 6.9 Å thick, with its lowest 42% of atoms held and Si outermost. In rev-vdW-DF2 it had the lowest surface energy of 26 endings of 9 low-index faces that aren't polar, each in its smallest cell, at chemical potentials midway between those of the film's equilibria with its two neighbouring solids. In rev-vdW-DF2's tests of this slab with Cl, CO and an adatom, a finer k-mesh than the energies' moved an energy of adsorption by up to 0.01 eV (1.1%), a wider cell (where the site was the same) by 0.006 eV (0.5%), and more held layers by 0.04 eV (3.5%), where the percentages are of those energies' mean size. The film is taken to be this form of the crystal, though it may grow in another, or be amorphous.", "method": "Plane-wave PAW DFT in our DFT code. rev-vdW-DF2 made the structures and vibrations, from starts that learned potentials proposed, and r²SCAN+rVV10, optB88-vdW and RPBE are single points on those structures. optB88-vdW is close kin to rev-vdW-DF2, so their agreement shows little. RPBE has no dispersion, so it binds large fragments too weakly, to the slab and to each other. A star marks what is adsorbed. Energies are electronic, with no zero-point energy unless they say so. PET-MAD ran with D3 dispersion. The slab is Ti24Si48, with its lowest 30 atoms held, in a cell of 1.36 nm² by 25 Å, with a dipole correction. Its k-mesh is 2×2 shifted for structures and 3×3 for energies, which are extrapolated from a Gaussian smearing of 0.2 eV. Each energy had a search for lower electronic states. rev-vdW-DF2's also tested for a magnet, and the other methods have spin only where it found one. In a bond or a structure the slab's atoms are marked (s) and the layer's (l), and z is from the slab's highest atom under the layer alone. Atoms count as bonded within 1.22 times the sum of their covalent radii plus 0.1 Å, and hollows of different stacking aren't told apart. Wavenumbers are with the slab held still, so by the reduced mass the stretch of a bond to one of its atoms is too low, by up to about half where that atom is much the lighter. The layer is held still too, so the stretch of a heavy atom's bond to one of its light atoms can be several times too low. The layer's copies are spectators, and whatever the equation names is added to them. Every structure has that same count, which stay whole on the slab but are arranged anew, and its energy is taken against the layer alone, as its own search arranged it, which needn't be the lowest way. What is added can squeeze the spectators into the rest of a small cell, which can cost more than on a wide face at this coverage. Only a metal atom that is added, bare or in a complex, may bond to spectators, and not if one of its ligands is their like. Any other bond to one counts as another species, and so as another step. Whether such a layer would form, or last at a process's temperature, isn't tested here. Each reactant and product is at its lowest found, in a cell of its own with the whole layer. But Si2H6* was sought by landing the free molecule, so a lower form may lie behind a barrier. A path may pass through such a form, and the values still count from the given one.", "the_layer_alone_in_rev-vdW-DF2": {"copies_by_their_bonds": {"N to 1 Si and 1 Ti": 3, "N to 1 Si": 2}}, "search": "The learned potential PET-MAD began 18 scans and 40 guesses with the bonds half made, tried tops in 64 further arrangements of the spectators, and refined the lowest. DFT tried 1 of its lowest paths, and a lower one may exist. Moves between sites, of the spectators too, are taken to be faster than the step.", "known_errors": ["Against 15 barriers of small molecules on Ru, Rh, Ir and NiAl, derived from measurements (three are those of functionals that match molecular beams, one of them RPBE), the mean absolute error was 0.41 eV (46% of the mean size) in rev-vdW-DF2, 0.50 (55%) in r²SCAN+rVV10, 0.35 (39%) in optB88-vdW and 0.16 (18%) in RPBE. On average rev-vdW-DF2 put the 7 from the gas 0.56 eV (77%) too low, the 5 splittings on the surface 0.29 eV (31%) too low and the 3 recombinations 0.28 eV (22%) too high. In rev-vdW-DF2, 29 differences between them of over 0.2 eV (0.87 on average) were 58% off, and 86% had the right sign. So rev-vdW-DF2 missed our pass mark (0.2 eV and 25%, with differences under 50% off and 85% right in sign). RPBE met it. Trends between faces are barely tested. No measured case had a halogen, a precursor or a large ligand, or was on Mo or a silicide.", "That check is of clean faces. Among spectators only two values were checked, water's binding among O on Ru and CO's barrier to burning among O on Rh (with 0.44 of a layer, against the measured 0.5), and the mean absolute error was 0.18 eV (20% of the mean size) in rev-vdW-DF2, 0.33 (37%) in r²SCAN+rVV10, 0.18 (21%) in optB88-vdW and 0.27 (30%) in RPBE. These are too few for a pass.", "A lower arrangement may exist. A fragment that is no step's reactant has seldom had such a start.", "Of 161 random states and tops on covered faces, a search twice as long from another seed found one lower by over 0.1 eV for 29 (18%), by 1.12 eV at most, and only a higher one for 25. It found one for 1 of the 2 that had none.", "In 14 random cases with no spin in the narrower cells, VASP's r²SCAN+rVV10 gave the saddles' heights over their two ends within 0.008 eV of this program's on average (1.0% of their mean size), and 0.04 eV at worst."], "outcome": "The top is a saddle that was converged on DFT's forces, with a negative curvature along its mode. DFT relaxations from its two sides gave the structures before and after it. Those could stop at 0.05 eV/Å, so either may be a shelf and no true minimum.", "top_above_the_reactants_eV": {"covered": {"rev-vdW-DF2": 0.79, "r²SCAN+rVV10": 0.75, "optB88-vdW": 0.91, "RPBE": 1.67, "range": "0.92 eV, 89% of their mean size (0.16 eV without RPBE)"}}, "top_above_the_free_molecule_eV": {"covered": {"rev-vdW-DF2": 0.46, "r²SCAN+rVV10": 0.44, "optB88-vdW": 0.46, "RPBE": 1.86, "range": "1.42 eV, 176% of their mean size (0.02 eV without RPBE)", "signs": "agree"}}, "top_above_the_products_eV": {"covered": {"rev-vdW-DF2": 0.87, "r²SCAN+rVV10": 0.89, "optB88-vdW": 0.83, "RPBE": 0.7, "range": "0.19 eV, 23% of their mean size (0.06 eV without RPBE)"}}, "reaction_energy_eV": {"covered": {"rev-vdW-DF2": -0.08, "r²SCAN+rVV10": -0.14, "optB88-vdW": 0.08, "RPBE": 0.97, "range": "1.11 eV, 350% of their mean size (0.22 eV without RPBE)", "signs": "differ"}, "clean": {"rev-vdW-DF2": -0.34, "r²SCAN+rVV10": -0.37, "optB88-vdW": -0.3, "RPBE": -0.29}}, "rates": {"about": "By transition-state theory, at kT/h over the highest in free energy of the top and the two sides, with no tunnelling, diffusion or count of equivalent paths. Where two fragments meet, a constant is per site, and is to be multiplied by both coverages. The adsorbate's atoms vibrate harmonically on a rigid slab, with imaginary modes and those under 50 cm⁻¹ raised to that, which understates the entropy of what is loosely bound. They leave out the layer's own vibrations and the entropy of its arrangements.", "°C": [200, 300, 400], "forward": {"rev-vdW-DF2_zero_point_change_to_the_top_eV": -0.04, "rev-vdW-DF2_prefactor_over_the_top_at_300_°C_per_s": "4.8e+10", "log10_rate_constant_per_s": {"rev-vdW-DF2": [2.8, 4.1, 5.1], "r²SCAN+rVV10": [3.1, 4.4, 5.3], "optB88-vdW": [1.5, 3.1, 4.2], "RPBE": [-6.6, -3.6, -1.5], "range": [9.7, 8.0, 6.8], "range_without_RPBE": [1.6, 1.3, 1.1]}}, "backward": {"rev-vdW-DF2_zero_point_change_to_the_top_eV": -0.03, "rev-vdW-DF2_prefactor_over_the_top_at_300_°C_per_s": "1.8e+13", "log10_rate_constant_per_s": {"rev-vdW-DF2": [4.2, 5.9, 7.0], "r²SCAN+rVV10": [4.0, 5.7, 6.9], "optB88-vdW": [4.7, 6.2, 7.3], "RPBE": [6.1, 7.4, 8.3], "range": [2.1, 1.7, 1.4], "range_without_RPBE": [0.7, 0.5, 0.4]}}, "from_the_gas": {"about": "Of an ideal gas that is trapped at every collision, and then either leaves or takes this step, on 15 sites a nm². It assumes a free way to where the path begins, which may be a ready hole in the layer, so the real chance may be orders of magnitude lower.", "collisions_per_site_and_s_at_10_Pa": [10000.0, 9300.0, 8600.0], "log10_chance_per_collision_if_the_way_in_is_free": {"rev-vdW-DF2": [-9.4, -8.4, -7.7], "r²SCAN+rVV10": [-9.2, -8.3, -7.6], "optB88-vdW": [-9.4, -8.5, -7.8], "RPBE": [-24.3, -20.7, -18.2], "range": [15.1, 12.4, 10.6], "range_without_RPBE": [0.2, 0.2, 0.2]}}}, "in_rev-vdW-DF2": {"apart": {"Si2H6*": "it lies clear of the slab", "SiH3*": "Si to 1 Si and 1 Ti; H to 1 Ti"}, "along_the_path": {"before": {"eV_against_the_top_on_the_structures_mesh": -0.14, "parting_Si1–Si5_Å": 2.91, "bonded": "Si to 1 Si and 1 Ti (×2); H to 1 Ti (×2)"}, "top": {"eV_against_the_top_on_the_structures_mesh": 0.0, "parting_Si1–Si5_Å": 3.05, "bonded": "Si to 1 Si and 1 Ti (×2); H to 1 Ti"}, "after": {"eV_against_the_top_on_the_structures_mesh": -0.53, "parting_Si1–Si5_Å": 3.62, "bonded": "Si to 1 Si and 1 Ti (×2); H to 1 Ti"}}, "at_the_top": {"bonds_to_the_slab_Å": {"Si1–Si(s)": [2.33], "Si1–Ti(s)": [2.77], "H3–Ti(s)": [1.91], "Si5–Si(s)": [2.42], "Si5–Ti(s)": [2.9]}, "own_bonds_Å": {"Si1–H2": 1.49, "Si1–H3": 1.58, "Si1–H4": 1.5, "Si5–H6": 1.52, "Si5–H7": 1.5, "Si5–H8": 1.5}, "bader_charge_e": -0.4, "bader_charges_e": {"Si1": 1.68, "H2": -0.64, "H3": -0.65, "H4": -0.64, "Si5": 1.79, "H6": -0.65, "H7": -0.64, "H8": -0.65}, "work_function_eV": {"the_layer_alone": 3.29, "with_it": 3.49}, "wavenumbers_cm-1": "358i 98 111 120 192 268 286 313 376 459 467 593 690 754 840 887 898 1291 1559 1916 2086 2095 2133 2151", "to_the_nearest_spectators_Å": ["H2–H(l) 2.36", "Si1–H(l) 2.67", "H6–H(l) 2.69"], "structure_Å": "Si1 0.00 0.00 1.41; H2 1.05 -0.82 2.08; H3 -1.07 -0.92 0.69; H4 -0.89 0.57 2.47; Si5 1.96 2.33 1.54; H6 2.75 3.61 1.26; H7 2.93 1.29 1.99; H8 1.10 2.72 2.71; Ti(s) -0.86 -0.55 -1.17; Si(s) 0.45 1.61 -0.21; Ti(s) 2.04 3.26 -1.21; H(l) 1.88 -2.72 3.22; H(l) -0.82 -2.09 2.86; H(l) 4.36 5.27 2.63"}}, "notes": ["On the clean face's lowest proposed path DFT found no saddle, as it only falls towards the products, so there is no top to compare.", "Si2H6* is bound differently on the clean face (Si to 1 Si and 1 Ti; H to 1 Si and 1 Ti), so the two faces' values are of unlike states.", "In RPBE the reactant lies above the free molecule at this structure, so barriers and rates from that state mean little there."], "doubts": ["Some of these results are doubtful; see the notes after them."], "notes_on_the_results": {"doubts": ["In rev-vdW-DF2 1 of 5 starts of Si2H6* didn't stay as they were. The lowest of those became SiH3SiH2* + H*, 0.63 eV above the given state, which may be short-lived.", "On PET-MAD 12 of 56 starts of Si2H6* broke up, so it may split where it reaches the slab, as most of those starts put it in a ready hole in the layer. Its state is only the lowest that stayed whole.", "In rev-vdW-DF2 2 of 5 starts of Si2H6* on the clean face didn't stay as they were. The lowest of those became SiH3SiH2* + H*, 0.02 eV below the given state, which may be short-lived."]}, "run_times": ["a search for a fragment's layers with the learned potential PET-MAD (180 atoms): 5,243 s on 16 vCPUs (AMD EPYC).", "anneals by molecular dynamics, and relaxations with a learned potential, and not DFT (117 atoms): 127 s on one shared H100.", "relaxations with a learned potential, and not DFT (117 atoms): 2 s on one shared H100.", "rev-vdW-DF2 relaxation of a slab in our DFT code, 5 runs (117 atoms): 136 to 599 s each on 16 vCPUs (AMD EPYC, Intel Xeon).", "rev-vdW-DF2 single point on a slab in our DFT code, with a search for lower electronic states, 3 runs (117 to 125 atoms): 78 to 363 s each on 16 vCPUs (AMD EPYC, Intel Xeon).", "a search for a fragment's poses with the learned potential PET-MAD (80 atoms): 400 s on 16 vCPUs (AMD EPYC).", "a search for a step's saddles with the learned potential PET-MAD, 2 runs (80 to 125 atoms): 1,278 to 4,645 s each on 16 vCPUs (AMD EPYC, Intel Xeon).", "a search for a fragment's poses among spectators with the learned potential PET-MAD (125 atoms): 1,726 s on 16 vCPUs (AMD EPYC).", "rev-vdW-DF2 search for a saddle and its ends in our DFT code, with the learned potential PET-MAD choosing the steps (125 atoms): 638 s on 16 vCPUs (Intel Xeon).", "r²SCAN+rVV10 single point on a slab in our DFT code, with a search for lower electronic states, 2 runs (117 to 125 atoms): 179 to 797 s each on 16 vCPUs (AMD EPYC, Intel Xeon).", "optB88-vdW single point on a slab in our DFT code, with a search for lower electronic states, 2 runs (117 to 125 atoms): 54 to 63 s each on 16 vCPUs (AMD EPYC).", "RPBE single point on a slab in our DFT code, with a search for lower electronic states, 2 runs (117 to 125 atoms): 45 to 146 s each on 16 vCPUs (AMD EPYC, Intel Xeon).", "rev-vdW-DF2 force constants of an adsorbate by finite differences in our DFT code, 2 runs (125 atoms): 377 to 506 s each on 16 vCPUs (AMD EPYC, Intel Xeon)."]}